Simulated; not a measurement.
{"formula": "FeTe2", "space_group": "Pnnm", "property": "electronic permittivity and Born charges", "method": {"name": "HSE06 perturbation theory, with the ions held, on the structure from r²SCAN", "program": "dft", "known_error": "In our tests of HSE06 on 19 crystals without moments, the electronic permittivity was typically 2% from the measured one, and at worst 35% too low."}, "notes": ["The indices and the reflectance, at normal incidence, hold well below the gap and above the vibrations, and the polarisability is by Clausius and Mossotti's relation. A single permittivity is a mean over directions, and the single index and the reflectance follow from the mean electronic permittivity. The principal indices are listed lowest first, and the birefringence is their spread.", "Tensors have x along a and y in the plane of a and b, and a Born tensor is that of the atom at its site's listed position, with a row for each direction of the field.", "The structure's stability wasn't tested in HSE06.", "The values leave out spin–orbit coupling."], "caution": "Some of these results are doubtful; see the notes after them.", "values": {"electronic_permittivity": 14.2, "refractive_index": 3.77, "principal_refractive_indices": [3.443, 3.784, 4.061], "birefringence": 0.617, "reflectance_below_the_gap": 0.337, "electronic_polarisability_Å3_per_formula_unit": 12.4, "electronic_permittivity_tensor": [[16.5, 0, 0], [0, 14.3, 0], [0, 0, 11.9]], "born_charges_e": [{"site": "Fe", "mean": -3.25, "tensor": [[-3.73, 0.1, 0], [-0.95, -3.65, 0], [0, 0, -2.37]]}, {"site": "Te", "mean": 1.63, "tensor": [[1.87, -0.35, 0], [-0.59, 1.83, 0], [0, 0, 1.18]]}]}, "structure": {"cell": {"a": 5.246, "b": 6.246, "c": 3.88}, "sites": [["Fe", "2a", 0, 0, 0], ["Te", "4g", 0.2241, 0.363, 0]], "relaxed_in": "r²SCAN", "starting_structure": "a calculated one from the Materials Project"}, "ground_state": {"method": "r²SCAN", "program": "dft", "energy_above_hull_meV_per_atom": 25, "magnetic_order": "none"}, "notes_on_the_results": {"notes": ["Where the gap without exact exchange is narrow or closed, as it is here, HSE06's electronic permittivity can be far off.", "The remaining notes are on the crystal's structure and ground state.", "In r²SCAN, a gap as narrow as this crystal's is often half the real one, or less."]}, "run_times": {"this_property": ["HSE06 single point (6 atoms, 72 k-points): 13 s on 16 vCPUs (AMD EPYC).", "HSE06 DFPT permittivity and Born charges with their ground state (6 atoms, 72 k-points, 768-point k-mesh for the field's response in a reduced basis, 960-point k-mesh for the sum of the electric susceptibility, 18-point k-mesh for the exact exchange in that response): 15 min on 16 vCPUs (AMD EPYC).", "Together these used 4.1 vCPU-hours."]}}